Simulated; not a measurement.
{"formula": "CsRbNaBi", "space_group": "P6_3mc", "property": "refractive index and optical absorption", "method": {"name": "r²SCAN+rVV10 by independent particles, moved to HSE06's gap, without excitons, local fields, phonons or spin–orbit coupling", "program": "dft", "known_error": "In our test on PbTe, whose gap spin–orbit coupling nearly closes, this method falsely made it a solar cell of 28% efficiency."}, "notes": ["If p, d or f levels of Bi form a band edge, spin–orbit coupling mixes them, which can brighten a weak or forbidden transition, though not one that parity forbids, and can shrink the spread between polarisations.", "The onsets share the error of HSE06's gap. In our tests on 56 compounds of Tl, Pb or Bi, HSE06 without spin–orbit coupling missed the measured gap by 0.5 eV on average, and was usually too wide.", "The remaining notes are on the crystal's structure and ground state.", "Without spin–orbit coupling, the gap in r²SCAN+rVV10 of a compound of Pb, Bi or Po can be far wider than the real one, as it is in PbTe and Bi₂Te₃.", "With spin–orbit coupling a gap in r²SCAN+rVV10 is usually too narrow, so it needn't be nearer the real one than the gap without."], "caution": "Some of these results are doubtful; see the notes after them.", "structure": {"cell": {"a": 5.825, "c": 12.158}, "sites": [["Cs", "2b", "1/3", "2/3", 0], ["Rb", "2b", "1/3", "2/3", 0.3278], ["Na", "2a", 0, 0, 0.1707], ["Bi", "2b", "1/3", "2/3", 0.6673]], "relaxed_in": "r²SCAN+rVV10", "starting_structure": "a calculated one from the Open Quantum Materials Database"}, "values": {"refractive_index_at_long_wavelengths": 2.8, "electronic_permittivity": 7.84, "refractive_index_at_589_nm": 3.11, "refractive_index_at_589_nm_by_polarisation": {"across c": 3.05, "along c": 3.28}, "birefringence_at_long_wavelengths": 0.182, "birefringence_at_589_nm": 0.227, "abbe_number": null, "onset_of_direct_absorption_at_1_per_μm_eV": 0.75, "onset_above_band_gap_eV": 0.27, "onset_of_direct_absorption_at_10_per_μm_eV": 1.76, "direct_absorption_at_589_nm_per_μm": 30, "efficiency_of_an_ideal_solar_cell_0.5_μm_thick_by_direct_absorption_percent": 11.4}, "ground_state": {"method": "r²SCAN+rVV10", "program": "dft", "energy_above_hull_meV_per_atom": 10, "magnetic_order": "none"}, "notes_on_the_results": {"notes": ["Spin–orbit coupling takes much of HSE06's gap, so this spectrum, which lacks it, may be far from the real one.", "Every transition is moved up by 0.10 eV, which makes the least direct gap 0.47 eV, as in HSE06. That is also its band gap.", "The transition across r²SCAN+rVV10's least direct gap, at Γ, is forbidden or nearly so: its Kane energy 2|p|²/m is under 0.01 eV. The first transition at that point whose mean Kane energy is 1 eV or more lies 0.23 eV higher.", "Some polarisation reaches 1 per μm at 0.73 eV, and at 0.93 eV all of them do, a spread of 0.21 eV. By axis, it is first reached at 0.73 eV across c and 0.93 eV along c.", "Up to 7 eV, the mean ε₂, smoothed by 0.1 eV, has peaks of 9.2 at 2.1 eV, 9.4 at 3.1 eV, 8.3 at 3.8 eV and 1.9 at 6.6 eV.", "Light of 589 nm lies above the direct gap, so the index there is the real part of a complex one, which we haven't tested and which can change fast with the wavelength. The mean index doesn't rise from 656 nm to 486, where it is 3.43 and 2.56, so it has no Abbe number.", "Sunlight (AM1.5G) offers 66.8 mA/cm² above the band gap of 0.47 eV, of which a film 500 nm thick on a mirror, with no reflection at its front, absorbs 57.5. With only the radiative loss of a perfect absorber with that gap, a film's efficiency would be 11.4%.", "Spin–orbit coupling, which is left out, leaves little or no band gap, and may move the onsets too. A solar cell's efficiency could be far from this one.", "The remaining notes are on the crystal's structure and ground state.", "Another structure of this formula, one from OQMD in space group P-3m1, lies 6 meV per atom below the crystal."]}, "run_times": {"this_property": ["HSE06 single point with band energies (8 atoms, 75 k-points, bands at 6 k-points): 87 s on 16 vCPUs (Intel Xeon).", "r²SCAN+rVV10 single point with independent-particle optics (8 atoms, 108 k-points, 101 bands, k·p interpolation between the k-points): 75 s on 4 vCPUs (Intel Xeon).", "r²SCAN+rVV10 single point with independent-particle optics (8 atoms, 108 k-points, 1 k-point for the optics, 12 empty bands): 40 s on 4 vCPUs (Intel Xeon).", "Together these used 31 vCPU-minutes."]}}